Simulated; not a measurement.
{"formula": "MgZn3", "space_group": "P6_3/mmc", "property": "Bader charges", "method": {"name": "r²SCAN, with Bader's analysis of the density", "program": "our DFT code", "known_error": "In our tests on over 100 crystals, our DFT code's and VASP's mean charges of an element differed by 0.01 e in the median, and by about 0.3 e at most, in perchlorates, where our DFT code's match a calculation with all the electrons."}, "notes": ["A Bader charge is not an oxidation state: in a salt it's usually smaller, and in an alloy it also counts how the atoms share the space.", "Our own script averages the atoms' charges, and gives any maximum of the density on a bond between two like atoms of a non-metal or metalloid to those atoms.", "Electrons between the atoms, as in an electride, count as an atom's unless the density has a maximum there."], "caution": "The crystal's structure or ground state is in some doubt; see the notes after the results.", "structure": {"cell": {"a": 5.738, "c": 4.37}, "sites": [["Mg", "2c", "1/3", "2/3", 0.25], ["Zn", "6h", 0.8402, 0.6804, 0.25]], "relaxed_in": "r²SCAN", "starting_structure": "a calculated one from the Materials Project"}, "values": {"mean_charges_e": {"Mg": 1.59, "Zn": -0.53}, "mean_basin_volumes_Å3": {"Mg": 5.9, "Zn": 18.8}}, "ground_state": {"method": "r²SCAN", "program": "our DFT code", "energy_above_hull_meV_per_atom": 69, "magnetic_order": "none"}, "notes_on_the_results": {"notes": ["The remaining notes are on the crystal's structure and ground state.", "Another structure of this formula, one from Alexandria in space group R-3m, lies 45 meV per atom below the crystal."]}, "run_times": {"this_property": ["Our DFT code, r²SCAN single point with Bader charges (8 atoms, 891 k-points): 9 s on 4 vCPUs (AMD EPYC)."]}}